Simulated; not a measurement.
{"formula": "BaSrNp2O6", "space_group": "Cmmm", "property": "effective masses", "method": {"name": "r²SCAN without spin–orbit coupling or phonons, as the bare bands' conductivity masses, averaged over each edge's carriers at 300 K", "program": "The DFT code and BoltzTraP2 26.3.1", "known_error": "We have no test on magnets or on f bands, whose masses depend strongly on the functional."}, "notes": ["A carrier's mass is the harmonic mean over directions.", "The distance to the next band is the least at one k-point, among the states within 0.1 eV of the edge.", "The moments are held in their order, which a real crystal may have lost at 300 K. Another order, even of nearly the same energy, can halve or double a heavy mass.", "Values are capped at 50 mₑ. A heavier mass is only rough, and the interpolation's noise can make it far too light.", "In reality an actinide's 5f bands are much changed by spin–orbit coupling and by correlation, which are left out, so the figures for any edge that is made of them are only a rough guide.", "The remaining notes are on the crystal's structure and ground state.", "A partly filled 5f shell has several states in r²SCAN, and a calculation can end in one that is up to 0.1 eV per atom above the lowest, with another gap and another ranking of the magnetic orders.", "The ground state's moments on neptunium are the spins alone, without the orbital moments that spin–orbit coupling brings. The real moments on neptunium, and their order, may be quite different, or they may vanish.", "r²SCAN puts the filled 5f levels of neptunium too high and the empty ones too low, so the real gap may be much wider than r²SCAN's, as it was by 1.5 to 2 eV in our tests of three dioxides.", "With spin–orbit coupling a gap in r²SCAN is usually too narrow, so it needn't be nearer the real one than the gap without.", "r²SCAN can choose the wrong magnetic order, or give one to a crystal that really has none."], "caution": "Some of these results are doubtful; see the notes after them.", "structure": {"cell": {"a": 8.621, "b": 8.673, "c": 4.452}, "sites": [["Ba", "2a", 0, 0, 0], ["Sr", "2b", 0.5, 0, 0], ["Np", "4f", 0.25, 0.25, 0.5], ["O", "4e", 0.25, 0.25, 0], ["O", "4h", 0.3193, 0, 0.5], ["O", "4j", 0, 0.1865, 0.5]], "relaxed_in": "r²SCAN", "starting_structure": "a calculated one, made by putting other elements into a structure from the Materials Project or the Crystallography Open Database and relaxing it with the learned potential PET-OMat"}, "values": {"electron_mass_mₑ": 2.2, "electron_masses_by_direction_mₑ": {"along b": 1.2, "along c": 2.6, "along a": 7.5}, "electron_density_of_states_mass_mₑ": 2.4, "effective_density_of_conduction_states_at_300_K_per_cm3": 9.5e+19, "distance_to_the_next_conduction_band_of_its_spin_eV": 0.04, "hole_mass_mₑ": 2.5, "hole_masses_by_direction_mₑ": {"along c": 1.5, "along b": 1.9, "along a": "over 50"}, "hole_density_of_states_mass_mₑ": 4.0, "effective_density_of_valence_states_at_300_K_per_cm3": 2e+20, "distance_to_the_next_valence_band_of_its_spin_eV": 0.07}, "ground_state": {"method": "r²SCAN", "program": "dft", "energy_above_hull_meV_per_atom": 49, "magnetic_order": "antiferromagnetic", "kind_of_order_is_decided_in_this_method": false}, "notes_on_the_results": {"notes": ["Holes: 1.54 mₑ along c, 1.86 along b and 1200 along a, with a harmonic mean of 2.52. Their density-of-states mass, with all bands and valleys, is 4.01 mₑ. At the edge's own wavevector, the next band of its spin lies 0.15 eV lower. Among the states within 0.1 eV of the edge, that vertical distance falls to about 0.07 eV.", "The gap of these bands, 1.09 eV, is well under HSE06's, 2.96, so their edges may be other states than the real ones, or have other shapes.", "The magnetic cell is twice as large as the crystal's primitive cell. That folds the bands, so the next band can be the same one, brought from another wavevector.", "The remaining notes are on the crystal's structure and ground state.", "Its orders lie further apart than couplings of spins could put them, mostly by their fillings of the 5f orbitals, so the order is in doubt."]}, "run_times": {"this_property": ["r²SCAN single point with band energies, 5 runs (20 atoms, 108 k-points, spin-polarised): from 73 s (bands at 39 k-points) to 4.0 min (bands at 320 k-points) on 16 vCPUs (Intel Xeon), summing to 13 min.", "BoltzTraP2, band interpolation and Boltzmann transport (20 atoms, 28 bands, 473 irreducible k-points): 9 s on 4 vCPUs (Intel Xeon).", "Together these used 3.6 vCPU-hours."]}}